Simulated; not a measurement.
{"formula": "CoV3O8", "space_group": "P1", "property": "magnetic ordering temperature, exchange couplings and magnons", "method": {"name": "r²SCAN+U (U = 2.3 eV on Co and 1 eV on V) fit to collinear orders' energies, with a classical Monte Carlo", "program": "The DFT code and UppASD 6.0.2", "known_error": "On oxides and fluorides with a U it was mostly too low, and came within a quarter of the measured ordering temperature for 7 of 9 in our first test but only 1 of 11 in a second, where it gave 0.1 to 2 times the measured one, and it was far too high for a ferromagnetic iodide."}, "notes": ["These values belong to the calculated collinear order, which may well not be the real one, and another order would have others.", "The couplings are from the energies of collinear orders, with the relaxed crystal held. 28 runs were made, in cells of up to 24 atoms. The k-meshes have 36 to 72 points.", "The Curie–Weiss temperature is much rougher than an ordering temperature, and can have the wrong sign where couplings compete.", "A coupling's neighbours are the number of such pairs that an atom of its first site has, on average.", "With a U the couplings and magnons may still be too strong. Classical spins order too low, which can hide that in the temperature.", "An element's sites are numbered as they come in the structure.", "The remaining notes are on the crystal's structure and ground state.", "In our tests on oxides, the gap in r²SCAN with a U missed measured ones by 0.5 eV on average, and was about as often too wide as too narrow.", "r²SCAN+U can choose the wrong magnetic order, or give one to a crystal that really has none."], "values": {"neel_temperature_K": null, "mean_field_temperature_K": null, "curie_weiss_temperature_K": -19, "model_keeps_the_order": null, "magnon_bandwidth_meV": null, "mean_spins_with_what_they_induce_μB": {"Co": 3.0, "V3": 1.0}, "chief_couplings": [{"pair": "Co–V3", "distance_Å": 5.44, "neighbours": 1, "spins": "parallel", "J_meV": -0.78}, {"pair": "Co–V3", "distance_Å": 5.44, "neighbours": 1, "spins": "parallel", "J_meV": -0.51}, {"pair": "Co–V3", "distance_Å": 5.52, "neighbours": 1, "spins": "opposed", "J_meV": -0.74}, {"pair": "Co–V3", "distance_Å": 5.56, "neighbours": 1, "spins": "opposed", "J_meV": -0.08}, {"pair": "Co–V3", "distance_Å": 5.83, "neighbours": 1, "spins": "opposed", "J_meV": -0.85}, {"pair": "Co–V3", "distance_Å": 5.87, "neighbours": 1, "spins": "opposed", "J_meV": -0.23}, {"pair": "Co–Co", "distance_Å": 5.72, "neighbours": 2, "spins": "opposed", "J_meV": -0.72}, {"pair": "Co–Co", "distance_Å": 5.8, "neighbours": 2, "spins": "opposed", "J_meV": -0.45}, {"pair": "V3–V3", "distance_Å": 5.72, "neighbours": 2, "spins": "opposed", "J_meV": -1.46}, {"pair": "V3–V3", "distance_Å": 5.8, "neighbours": 2, "spins": "opposed", "J_meV": -3.06}, {"pair": "V3–V3", "distance_Å": 8.13, "neighbours": 2, "spins": "parallel", "J_meV": -0.5}]}, "structure": {"cell": {"a": 5.721, "b": 5.799, "c": 7.907, "alpha": 89.77, "beta": 89.67, "gamma": 89.74}, "sites": [["Co", "1a", 0, 0, 0], ["V", "1a", 0.0654, 0.5022, 0.7488], ["V", "1a", 0.4976, -0.0134, 0.2528], ["V", "1a", 0.5682, 0.4857, 0.5003], ["O", "1a", 0.0223, 0.2957, 0.8906], ["O", "1a", 0.0504, 0.7608, 0.8366], ["O", "1a", 0.2278, 0.9835, 0.1771], ["O", "1a", 0.3449, 0.4632, 0.6534], ["O", "1a", 0.5346, 0.7514, 0.3948], ["O", "1a", 0.5432, 0.2445, 0.3671], ["O", "1a", 0.693, 0.9699, 0.0982], ["O", "1a", 0.8511, 0.4822, 0.5884]], "relaxed_in": "r²SCAN+U (U = 2.3 eV on Co and 1 eV on V)", "starting_structure": "a calculated one from the Alexandria database"}, "ground_state": {"method": "r²SCAN+U", "program": "dft", "energy_above_hull_meV_per_atom": 78, "magnetic_order": "antiferromagnetic"}, "notes_on_the_results": {"notes": ["They are fitted to E = −Σ J e·e over pairs of unit vectors, so a positive J favours parallel spins. There are 16 couplings, out to 8.1 Å, which take in those of longer bonds. Of the couplings, 5 are too small to tell from none, and taken as none. The fit misses the energies by 0.05 meV per spin, where those energies span 7.7 meV per spin.", "All of one atom's couplings add up to: Co +2.96, V3 +8.67 meV. In such a sum each counts as positive where it favours this order. In the model, parallel spins lie 7.6 meV per spin above this order, with the structure held.", "Cooled in UppASD, the model ends in a spiral or canted state, 0.04 meV per spin below this order. That gain is 1.4% of the cooled state's energy. In that state the Co–V3 pairs at 5.44 Å that are parallel in this order have a mean cosine of +0.52, and the Co–V3 pairs at 5.83 Å that are opposed in this order have a mean cosine of −0.59. The gain is under twice what the fit misses its own energies by, so it doesn't show which state is really lower.", "In a classical Monte Carlo (UppASD) the cooled state orders at 12 K, against 31 K in mean field. Since that state isn't the collinear order that was calculated, neither of its temperatures is given as a value.", "With the same couplings, quantum spins that all had one S would have mean-field and Curie–Weiss temperatures (S + 1)/S times as large as these classical ones. But the model's moments differ in size, and if the real spins do too, no such factor holds.", "The remaining notes are on the crystal's structure and ground state.", "The crystal lies 78 meV per atom above another structure of this formula, one from the Materials Project in space group Iba2."]}, "run_times": {"this_property": ["r²SCAN+U single point, 28 runs (spin-polarised): from 20 s (12 atoms, 72 k-points) to 59 s (24 atoms, 45 k-points) on 16 vCPUs (AMD EPYC), summing to 19 min.", "UppASD, classical Heisenberg Monte Carlo temperature scan with the model's ground state (4 spins and 22 couplings per cell, supercells of some thousands of spins): 61 s on 16 vCPUs (AMD EPYC).", "Together these used 5.4 vCPU-hours."]}}